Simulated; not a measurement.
{"formula": "CaMgVO4F", "space_group": "C2/c", "property": "effective masses", "method": {"name": "r²SCAN without spin–orbit coupling or phonons, as the bare bands' conductivity masses, averaged over each edge's carriers at 300 K", "program": "The DFT code and BoltzTraP2 26.3.1"}, "notes": ["A carrier's mass is the harmonic mean over directions.", "The distance to the next band is the least at one k-point, among the states within 0.1 eV of the edge.", "Coordinates of k are in the reciprocal axes of the conventional cell.", "The remaining notes are on the crystal's structure and ground state.", "In our tests on thirteen oxides of pentavalent V, the gap in r²SCAN was from 13% narrower than the measured one to 30% wider, and more often wider."], "caution": "Some of these results are doubtful; see the notes after them.", "values": {"electron_mass_mₑ": 5.9, "electron_masses_by_direction_mₑ": {"at 7° from the normal to the bc plane": 4.3, "at 7° from c": 7.0, "along b": 7.4}, "electron_density_of_states_mass_mₑ": 6.0, "effective_density_of_conduction_states_at_300_K_per_cm3": 3.7e+20, "conduction_bottom_at": "zone-boundary point k = (0, 1, 0)", "distance_to_the_next_conduction_band_eV": 0.04, "hole_mass_mₑ": 5.1, "hole_masses_by_direction_mₑ": {"normal to the bc plane": 2.6, "along b": 8.3, "along c": 11}, "hole_density_of_states_mass_mₑ": 8.1, "effective_density_of_valence_states_at_300_K_per_cm3": 5.8e+20, "valence_top_at": "Γ", "distance_to_the_next_valence_band_eV": 0.0}, "structure": {"cell": {"a": 6.757, "b": 8.973, "c": 7.105, "beta": 113.65}, "sites": [["Ca", "4e", 0, 0.331, 0.25], ["Mg", "4a", 0, 0, 0], ["V", "4e", 0, 0.6793, 0.25], ["O", "8f", 0.115, 0.2136, 0.6196], ["O", "8f", 0.1809, 0.4389, 0.9194], ["F", "4e", 0, 0.0807, 0.25]], "relaxed_in": "r²SCAN", "starting_structure": "a calculated one from the Open Quantum Materials Database"}, "ground_state": {"method": "r²SCAN", "program": "dft", "energy_above_hull_meV_per_atom": 0, "magnetic_order": "none"}, "notes_on_the_results": {"on_the_method": {"known_error": "We have no test on bands as narrow as its electrons' and holes', whose masses depend strongly on the functional, and whose real carriers often hop as small polarons."}}, "run_times": {"this_property": ["r²SCAN single point with band energies, 5 runs (16 atoms, 48 k-points): from 9 s (bands at 86 k-points) to 20 s (bands at 320 k-points) on 16 vCPUs (AMD EPYC), summing to 68 s.", "BoltzTraP2, band interpolation and Boltzmann transport (16 atoms, 10 bands, 439 irreducible k-points): 11 s on 4 vCPUs (Intel Xeon).", "Together these used 19 vCPU-minutes."]}}